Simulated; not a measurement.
{"formula": "FeNiAl2", "space_group": "P4/mmm", "property": "magnetocrystalline anisotropy and orbital moments", "method": {"name": "r²SCAN with spin–orbit coupling, in the projected form, by second variation, summed by tetrahedra", "program": "dft", "known_error": "On 20 ferromagnetic metals in our tests, given their measured structures and orders, it had the measured easy direction for 16 and the anisotropy constant within a factor of two for 10, but another order can reverse its sign. r²SCAN has no unique form for spins that can tilt. On 60 random magnets with small cells, in the DFT code but with smearing, older PAW data and coarser k-meshes, the spin–orbit part in its multicollinear form, which we trust less, differed from the projected form's by a median of 21%, and had the other sign for 6. In the projected form, second variation came within 10% of self-consistent runs for 56 of the 58 of those that had both."}, "notes": ["In the calculated order, spins are opposed in all of the Fe–Fe pairs at 2.87 Å and in none at 4.06 Å. The real crystal's pattern can be another.", "The anisotropy is for 0 K, and includes the dipolar energy. We haven't tested the orbital moments against measurements.", "The remaining notes are on the crystal's structure and ground state.", "r²SCAN puts the magnetic metals Cr, Fe and Co too low in energy beside many of their compounds, so one that has been made can seem unstable, most of all where that element is among its competing phases.", "r²SCAN can give a metal moments that are too large, or that the real one lacks, and can choose the wrong order."], "caution": "The crystal's structure or ground state is in some doubt; see the notes after the results.", "structure": {"cell": {"a": 2.873, "c": 5.7}, "sites": [["Fe", "1a", 0, 0, 0], ["Ni", "1b", 0, 0, 0.5], ["Al", "2h", 0.5, 0.5, 0.2418]], "relaxed_in": "r²SCAN", "starting_structure": "a calculated one from the Open Quantum Materials Database"}, "values": {"anisotropy_constant_MJ_per_m3": 0.58, "anisotropy_energy_meV_per_magnetic_atom": 0.17, "easy_axis": "c", "direction_is_clear_of_the_k_point_error": true, "orbital_moments_μB": {"spins along c": {"Fe": 0.034, "Ni": 0.002}, "spins along a": {"Fe": 0.032, "Ni": 0.006}}}, "ground_state": {"method": "r²SCAN", "program": "dft", "energy_above_hull_meV_per_atom": 51, "magnetic_order": "antiferromagnetic", "kind_of_order_is_decided_in_this_method": false}, "notes_on_the_results": {"notes": ["Spin–orbit coupling is added to the collinear state by second variation. In r²SCAN the spin moments within atomic spheres are Fe ±1.24, Ni ±0.11 μB.", "The easy axis is c. Spins at right angles to it, along a, cost 0.169 meV per magnetic atom more, so K = 0.58 MJ/m³, to within about 0.01 from the k-points and how they are summed.", "In meV per magnetic atom, the energy along a less that along c is made of +0.159 from spin–orbit coupling in second variation with smearing, +0.004 from removing the smearing and +0.006 from the dipolar fields between the atoms (without a sample's shape). Half the change in each element's spin–orbit energy is Fe +0.145, Ni +0.011, Al +0.002. That splits what two elements cause together equally between them, and would add up to the first part if second order were exact.", "Orbital moments are means over a site's atoms, projected on orthogonalised (Löwdin) atomic orbitals, in second variation, and positive where parallel to the atom's spin.", "The dipolar part is summed over the spin density of the run without spin–orbit coupling. It leaves out each atom's field on itself, taking an atom to be all the points that lie nearest to it.", "In its projected form, r²SCAN sees the spin density only along the direction that is being tested, so a tilt of the spins away from that direction has no exchange field.", "The finest k-mesh has 4,536 points. The directions' energies are summed on it by tetrahedra, which have no smearing but converge more slowly with the k-mesh. The density, the spin and orbital moments and the elements' shares have a Gaussian smearing of 0.1 eV. The PAW data and the cutoff, of 561 eV, are the defaults of the DFT code.", "The remaining notes are on the crystal's structure and ground state.", "Another structure of this formula, one from OQMD in space group P4/mmm too but with its atoms arranged differently, lies 38 meV per atom below the crystal.", "The magnetic order is undecided, since the lowest states are too close to rank with confidence."]}, "run_times": {"this_property": ["r²SCAN single point (8 atoms, 567 k-points, spin-polarised): 9 s on 4 vCPUs (Intel Xeon).", "NumPy and SciPy, dipolar sum over the spin density: 3 s on 4 vCPUs (Intel Xeon).", "r²SCAN single point with force-theorem magnetic anisotropy, continued from the converged state (8 atoms, 567 k-points, 4,536-point k-mesh for the non-self-consistent bands, spin-polarised): 95 s on 4 vCPUs (Intel Xeon).", "Together these used 7.1 vCPU-minutes."]}}